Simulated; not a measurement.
{"material": "amorphous Al₂Sn₂O₇ on GaN", "family": "amorphous insulators on GaN and silicon carbide", "design": {"channel": "GaN", "host": "Al", "guest": "Sn", "share": 0.5, "nitrogen": 0}, "what": "band alignment of amorphous Al₂Sn₂O₇ on GaN(0001)", "method": "The line-up is the mean of 10 stacks in r²SCAN, and the insulator's edges are the median of 6 vibrating cells in dielectric-dependent PBE0. All were quenched with the learned potential PET-MAD. The channel's edges are HSE06's, with spin–orbit coupling. The code is our DFT code, but for the channel's lattice and spin–orbit shift and the permittivity, which are VASP's. The interfaces are abrupt, with no interlayer. A stack has a gap if r²SCAN gives it over 0.3 eV at its one k-point. The others are averaged in, and the barriers are unsound if they are the majority. The optical permittivity is from r²SCAN in VASP.", "check_against_measurements": {"summary": "Barriers for holes were compared with 18 photoemission values from three groups, mostly of simple oxides on GaN. A change of insulator within one group's values was 0.63 eV off, against 1.03 eV for predicting no change, but among the metal oxides alone it was hardly better than predicting no change. Barriers for electrons failed the same check (1.6 eV off, no better than no change), and oxynitrides, the interface's own dipole and the other properties are unchecked.", "properties": {"barrier for holes": {"bar": "missed, with an error in a change of 0.63 eV, where 0.5 was allowed and predicting no change gives 1.03", "least_change_taken_as_resolved": "0.65 eV"}}, "failed": {"barrier for electrons": "an error in a change of 1.63 eV, against a bar of 0.50 and 1.60 for predicting no change"}}, "known_limit": "Against 12 measured cases on GaN and SiC, ten of this method's conduction edges were within about 0.8 eV, as often high as low. MgO's was about 3 eV too low, and that of an oxide of Al and Ti 1.5 eV too high. So a change in the barrier for electrons between insulators was no better than predicting none.", "caveats": ["By our own rule, a cell is partly crystallised if its cations' strongest Bragg peak is over half a perfect crystal's. Glassy ones have 0.15 to 0.4 of it, and some lie between.", "The hybrid's gaps of these glasses can miss those of real films by about 2 eV either way. Silica's is 9.9 eV against a measured 8.9 (Afanas'ev and Stesmans, 2000), and MgO's barriers on GaN are 2.3 eV for holes and 0.1 for electrons, against a measured 1.2 and 2.8 (Supardan and colleagues, 2019)."], "against_photoemission": "This very pair wasn't compared. In the check's Al₂O₃ on GaN, the insulator's conduction edge over the channel's valence edge is 0.13 eV above the median of 3 series of measurements (whose values span 0.8 eV), and the barrier for holes is within 0.1 eV of the median of 2 series of measurements (whose values span 0.8 eV). In the check's Al₀.₆₄Ti₀.₃₆O₁.₆₈ on GaN, the insulator's conduction edge over the channel's valence edge is 1.55 eV above one group's measured value, and the barrier for holes is 0.66 eV above one group's measured value. This design may miss by another amount.", "percent_of_stacks_with_a_gap": 100.0, "channel_gap_ev": 3.154, "values": {"electron_barrier_ev": -0.096, "hole_barrier_ev": 1.279, "insulator_gap_ev": 4.338, "density_g_cm3": 4.814, "optical_permittivity": 3.376}, "standard_errors_of_sampling": {"electron_barrier_ev": 0.142, "hole_barrier_ev": 0.132, "insulator_gap_ev": 0.077, "density_g_cm3": 0.051, "optical_permittivity": 0.026}, "partly_crystallised_but_counted_with_the_rest": {"stacks": "0 of 10", "cells_of_the_glass": "0 of 6"}, "definitions": "The barrier for holes is the channel's valence edge less the insulator's, and that for electrons is the insulator's conduction edge less the channel's. By our own rule, the glass's valence edge passes over one filled level for every 20 anions, which in oxides usually puts it 0.2 to 0.7 eV under the highest, and with nitrogen can put it further. Its conduction edge passes over up to as many empty levels that are spread over fewer than ten atoms.", "run_times": ["r²SCAN and HSE06 on the channel's crystal in our DFT code (4 atoms): 11 s on 16 vCPUs (Intel Xeon).", "melt, quench and vibrations of the glass with PET-MAD, 6 runs (121 atoms): 2,527 to 3,013 s each on 4 vCPUs (AMD EPYC).", "r²SCAN relaxation of the glass in our DFT code, 6 runs (121 atoms): 102 to 208 s each on 16 vCPUs (AMD EPYC, Intel Xeon).", "levels of the glass in our DFT code, once with HSE06 and twice with dielectric-dependent PBE0, 6 runs (121 atoms): 276 to 430 s each on 16 vCPUs (AMD EPYC, Intel Xeon).", "melt and quench of the insulator on the channel with PET-MAD, 10 runs (298 atoms): 1,050 to 1,545 s each on 16 vCPUs (AMD EPYC).", "r²SCAN relaxation of the stack in our DFT code, 10 runs (388 atoms): 325 to 689 s each on 16 vCPUs (AMD EPYC, Intel Xeon)."]}